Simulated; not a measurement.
{"formula": "Ca2PtSnO6", "space_group": "P2_1/c", "property": "point defect", "of": {"defect": "Pt on Sn's site"}, "method": {"name": "r²SCAN supercell at one k-point, searched from several starting structures in PBEsol, corrected for its size, and set against HSE06's band edges", "program": "VASP 6.6.1, with our DFT code for the band edges and the permittivity, and pydefect 0.10.1 for the correction", "known_error": "This sort of defect wasn't checked systematically, but donors' levels deeper than 0.1 eV were 0.4 eV from measured ones on average, and anion vacancies' 0.6 eV, and localised holes were up to 0.8 eV too deep; formation energies were 0.5 eV off for Schottky and Frenkel pairs, nearly all in halides, and a like calculation of neutral oxygen vacancies was 0.8 eV off."}, "notes": ["Charges from +2 to −2 were calculated, in a supercell of 80 atoms whose images lie 10.9 Å apart. There, at one mean-value k-point, away from Γ, VASP relaxed 16 defect structures with PBEsol, and then, with r²SCAN, the best at each charge that the defect held. A relaxation stops, often at its first step in the second functional, once it is predicted to gain under 4 meV more in the first or 8 meV in the second, and that gain is counted. One that runs out of steps may have up to 50 meV left. The size correction (after Kumagai and Oba) uses a static permittivity of 12.8 to 15.7 by axis.", "The remaining notes are on the crystal's structure and ground state.", "In our tests on compounds of Rh, Ir, Pd, Pt or Au with oxygen or a halogen, the gap in r²SCAN was typically 30 to 50% narrower than HSE06's, which may itself be too wide."], "caution": "Some of these results are doubtful; see the notes after them.", "values": {"host_band_gap_eV": 2.76, "stable_charges": [1, 0, -1, -2], "transition_levels": [{"charges": "+1/0", "above_valence_band_eV": 0.11, "below_conduction_band_eV": 2.64}, {"charges": "0/-1", "above_valence_band_eV": 2.37, "below_conduction_band_eV": 0.39}, {"charges": "-1/-2", "above_valence_band_eV": 2.71, "below_conduction_band_eV": 0.05}], "formation_energy_with_fermi_level_at_valence_band_top_eV": {"+1": 0.13, "0": 0.24, "-1": 2.61, "-2": 5.32}, "formation_energy_with_fermi_level_in_mid_gap_eV": 0.24, "growth_for_these_energies": {"favours_the_defect": "most", "chemical_potentials_from_elements_at_0_K_eV": {"Pt": 0.0, "Sn": -3.53}, "in_equilibrium_with": ["the phases into which the crystal would decompose, in its place", "solid CaPtO₃ from the Materials Project", "solid CaSnO₃ from the Materials Project"]}, "unpaired_electrons": {"+1": 1, "0": 0, "-1": 1, "-2": 2}, "capture_of_a_carrier": {"charge_before": -1, "captures": "hole", "zero_phonon_line_eV": 2.37, "relaxation_energy_eV": 0.35, "mean_phonon_energy_meV": 55, "huang_rhys_factor": 6.4, "classical_barrier_to_nonradiative_capture_eV": 2.87, "emission_peak_if_radiative_eV": 2.01, "emission_width_at_300_K_eV": 0.37}}, "structure": {"cell": {"a": 5.456, "b": 5.64, "c": 9.451, "beta": 124.56}, "sites": [["Ca", "4e", 0.2319, 0.0589, 0.7487], ["Pt", "2a", 0, 0, 0], ["Sn", "2d", 0.5, 0, 0.5], ["O", "4e", 0.1398, 0.2014, 0.4462], ["O", "4e", 0.245, 0.6999, 0.4441], ["O", "4e", 0.3537, 0.0382, 0.2471]], "relaxed_in": "r²SCAN", "starting_structure": "a calculated one from the Alexandria database"}, "ground_state": {"method": "r²SCAN", "program": "our DFT code", "energy_above_hull_meV_per_atom": 37, "magnetic_order": "none"}, "notes_on_the_results": {"notes": ["Aligned by the mean electrostatic potential, HSE06's valence-band top lies 0.91 eV below r²SCAN's, and its conduction-band bottom 0.26 eV above r²SCAN's, whose gap is 1.59 eV with the supercell's settings. These values leave out spin–orbit coupling, which narrows the ground state's gap by 0.09 eV. Unless it is said below, a deep level stays put while those edges move, so its depth changes by that edge's shift.", "At the level (+1/0) the hole is localised on and around one Pt (one with 6 O neighbours). Its energy is taken from the orbital that it empties, in the distorted cell with that orbital filled, since r²SCAN would spread it out, and moves with the valence-band top from r²SCAN to HSE06. In our tests holes that spread this far over their neighbours came out 0.2 to 0.3 eV too deep in a cell of the usual size.", "At a charge of 0, it has 6 O at 2.05 Å, where Sn had 6 O at 2.06 Å. At a charge of −1, with one unpaired electron and 39% of the atoms' spin on one Pt, it has 6 O at 2.05 to 2.10 Å, where Sn had 6 O at 2.06 Å. At a charge of −2, with two unpaired electrons and 37% of the atoms' spin on one Pt, it has 6 O at 2.09 to 2.12 Å, where Sn had 6 O at 2.06 Å. At a charge of +1 the defect has the localised hole. 30% of its orbital is on one Pt, with 19% on one O and 14% on another Pt nearby. The first Pt's 6 bonds to O, of 2.02 to 2.06 Å, shorten by between 0.00 and 0.05 Å. Farther out, one Ca at 3.13 Å moves most, by 0.10 Å.", "These energies put the crystal 37 meV per atom above its competing phases of other formulas, so it is taken as level with them, which narrows the chemical potentials' range or fixes them.", "At a charge of −1 the defect can capture a hole from the valence-band top, which frees 2.37 eV. The atoms then move, by 1.4 amu^½ Å in mass-weighted distance, and give 0.35 eV to phonons, so the emission peaks at 2.01 eV. Of that relaxation, 0.17 eV is the correction for the cell's size, mostly for the ions' polarisation beyond it. The motion and its forces are only those within the cell. By the forces that set off that motion, the phonons' mean energy is 55 meV, and so the Huang–Rhys factor is 6.4. That makes the band 0.33 eV wide at half its height in the cold, and 0.37 eV at 300 K. The two states' parabolas cross 2.9 eV up, which is the classical barrier to capture without light. Any error in HSE06's gap passes into these energies. Stiff modes rule the phonons' mean energy, so the Huang–Rhys factor is a lower bound. In our tests in GaN, this method's emission peaks were 0.15 to 0.9 eV too low.", "Where Pt has a partly filled d or f shell, its levels are less sure, since r²SCAN misplaces such a shell. That near the conduction-band bottom, and at so high a charge, (−1/−2) may not lie in the gap at all, given the error of the correction for the cell's size.", "O₂ is taken as no richer than at 1000 K and 1 bar, and all else is at 0 K. With the Fermi level less than 0.14 eV below the conduction-band bottom its energy is below zero, so it would form until it had pushed the Fermi level back.", "The level (−1/−2) lies inside r²SCAN's own conduction band, and would leave the gap if it moved with that edge to HSE06's. At a charge of +1 the hole is no deeper than so loose a carrier can come out too deep, so it may not be localised at all. The level (+1/0) lies so near the valence-band top that the charge +1 may not be stable. By this method, the last electron at a charge of −2 is bound hardly more deeply, if at all, than one that traps itself in the perfect crystal, which gains perhaps 0.21 eV with its self-interaction avoided. So it may belong or pass to the host, and that charge may not be stable. Each charge's spin was chosen at a k-point that splits degenerate levels, and in PBEsol unless another came close there, so a higher one may be the true one. An electron that might trap itself beside it wasn't sought. Only the nearest neighbours are listed, so longer bonds may be left out. In such a compound of Pt, HSE06's gap may be too wide as well as too narrow, and the levels' depths err with it. The edges' error also passes into the formation energies of charged states, and of those with a shallow or localised carrier."]}, "run_times": {"this_property": ["Our DFT code, r²SCAN single point (20 atoms, 36 k-points): 11 s on 4 vCPUs (AMD EPYC).", "Our DFT code, HSE06 single point with band energies (20 atoms, 40 k-points, bands at 2 k-points): 87 s on 16 vCPUs (AMD EPYC).", "Our DFT code, r²SCAN single point with band energies (20 atoms, 72 k-points, bands at 4 k-points): 14 s on 4 vCPUs (AMD EPYC).", "Our DFT code, r²SCAN DFPT Γ-point phonons, permittivity and Born charges with their ground state (20 atoms, 72 k-points, further k-points of its own for the field's response): 91 s on 16 vCPUs (AMD EPYC).", "pydefect, finite-size charge corrections, 20 runs: 2 to 4 s each on 4 vCPUs, summing to 51 s.", "Its runs, timed or not, include those on the perfect crystal, and any on an element, but not those behind its hull of competing phases."]}}